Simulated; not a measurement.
{"formula": "Sr2MnSi2O7", "space_group": "P-42_1m", "property": "Raman spectrum", "method": {"name": "harmonic modes at Γ, from force constants by displacements in r²SCAN+U, and Born charges and Raman tensors by perturbation theory in PBEsol, with Placzek's formula for a powder's areas at 532 nm and 300 K, off resonance", "program": "The DFT code, with our own scripts for the modes, their symmetries and their areas", "known_error": "In our tests on 11 magnets with a gap, ten of them with a U, half of 62 measured Raman lines were met within 1.2%, and nine in ten within 3.8%."}, "notes": ["Strongest means of largest area. Widths aren't calculated, and a narrow line may stand taller.", "At third order the DFT code takes a magnet only in a GGA without a U, whose gap is usually far too narrow, and the response may then be several times too large. So the lines' areas, the permittivity and any longitudinal frequency are unsettled, and nothing that rests on them counts as a value.", "Only a few kinds of bond are examined in naming a mode's motion, so it may also stretch others.", "Scattering by magnons is left out.", "The remaining notes are on the crystal's structure and ground state.", "In our tests on oxides of divalent Mn or Ni, the gap in r²SCAN with a U was mostly too narrow, by up to 1.8 eV.", "r²SCAN+U can choose the wrong magnetic order, or give one to a crystal that really has none."], "caution": "Some of these results are doubtful; see the notes after them.", "structure": {"cell": {"a": 8.143, "c": 5.157}, "sites": [["Sr", "4e", 0.1665, 0.6665, 0.4938], ["Mn", "2a", 0, 0, 0], ["Si", "4e", 0.3633, 0.8633, 0.0616], ["O", "2c", 0, 0.5, 0.8336], ["O", "4e", 0.3601, 0.8601, 0.7511], ["O", "8f", 0.0784, 0.196, 0.7915]], "relaxed_in": "r²SCAN+U (U = 1.7 eV on Mn)", "starting_structure": "a measured one from the Crystallography Open Database"}, "values": {"lines_allowed_by_symmetry": 45, "strongest_line_cm-1": null, "strongest_line_percent_of_area": null, "strongest_line_efficiency_1e-9_per_cm_per_sr": null, "total_efficiency_1e-9_per_cm_per_sr": null, "lines": [{"frequency_cm-1": 72, "symmetry": "B1", "area_percent_of_strongest": null, "kinetic_energy_and_motion": "Sr 83%"}, {"frequency_cm-1": 77, "symmetry": "E", "area_percent_of_strongest": null, "kinetic_energy_and_motion": "Sr 51%, O 31%"}, {"frequency_cm-1": 102, "symmetry": "A1", "area_percent_of_strongest": null, "kinetic_energy_and_motion": "Sr 100%"}, {"frequency_cm-1": 109, "symmetry": "E", "area_percent_of_strongest": null, "kinetic_energy_and_motion": "Sr 62%, O 19%, Mn 16%"}, {"frequency_cm-1": 119, "symmetry": "B1", "area_percent_of_strongest": null, "kinetic_energy_and_motion": "Mn 47%, O 27%, Sr 16%"}, {"frequency_cm-1": 130, "symmetry": "E", "area_percent_of_strongest": null, "kinetic_energy_and_motion": "Sr 66%, O 22%"}, {"frequency_cm-1": 134, "symmetry": "E", "area_percent_of_strongest": null, "kinetic_energy_and_motion": "O 39%, Mn 36%"}, {"frequency_cm-1": 143, "symmetry": "B2", "area_percent_of_strongest": null, "kinetic_energy_and_motion": "Sr 63%, Mn 22%"}, {"frequency_cm-1": 145, "symmetry": "B1", "area_percent_of_strongest": null, "kinetic_energy_and_motion": "O 64%, Mn 28%"}, {"frequency_cm-1": 151, "symmetry": "A1", "area_percent_of_strongest": null, "kinetic_energy_and_motion": "Sr 83%"}, {"frequency_cm-1": 164, "symmetry": "E", "area_percent_of_strongest": null, "kinetic_energy_and_motion": "O 72%"}, {"frequency_cm-1": 170, "symmetry": "B2", "area_percent_of_strongest": null, "kinetic_energy_and_motion": "Mn 48%, Sr 36%"}, {"frequency_cm-1": 183, "symmetry": "E", "area_percent_of_strongest": null, "kinetic_energy_and_motion": "O 69%, Si 16%"}, {"frequency_cm-1": 191, "symmetry": "A1", "area_percent_of_strongest": null, "kinetic_energy_and_motion": "O 60%, Si 34%; shifts Si₂O₇ groups"}, {"frequency_cm-1": 198, "symmetry": "E", "area_percent_of_strongest": null, "kinetic_energy_and_motion": "Sr 52%, O 41%"}, {"frequency_cm-1": 225, "symmetry": "B2", "area_percent_of_strongest": null, "kinetic_energy_and_motion": "Sr 48%, O 31%"}, {"frequency_cm-1": 226, "symmetry": "A1", "area_percent_of_strongest": null, "kinetic_energy_and_motion": "O 82%; bends Si₂O₇ groups"}, {"frequency_cm-1": 243, "symmetry": "B2", "area_percent_of_strongest": null, "kinetic_energy_and_motion": "O 87%; bends Si₂O₇ groups"}, {"frequency_cm-1": 256, "symmetry": "B1", "area_percent_of_strongest": null, "kinetic_energy_and_motion": "O 98%; bends Si₂O₇ groups"}, {"frequency_cm-1": 268, "symmetry": "E", "area_percent_of_strongest": null, "kinetic_energy_and_motion": "Mn 53%, O 36%"}, {"frequency_cm-1": 304, "symmetry": "E", "area_percent_of_strongest": null, "kinetic_energy_and_motion": "O 81%, Si 15%; bends Si₂O₇ groups"}, {"frequency_cm-1": 304, "symmetry": "A1", "area_percent_of_strongest": null, "kinetic_energy_and_motion": "O 93%; bends Si₂O₇ groups"}, {"frequency_cm-1": 326, "symmetry": "E", "area_percent_of_strongest": null, "kinetic_energy_and_motion": "O 79%; bends Si₂O₇ groups"}, {"frequency_cm-1": 351, "symmetry": "B2", "area_percent_of_strongest": null, "kinetic_energy_and_motion": "O 80%, Si 16%; bends Si₂O₇ groups"}, {"frequency_cm-1": 413, "symmetry": "B1", "area_percent_of_strongest": null, "kinetic_energy_and_motion": "O 90%; bends Si₂O₇ groups"}, {"frequency_cm-1": 432, "symmetry": "E", "area_percent_of_strongest": null, "kinetic_energy_and_motion": "O 86%; bends Si₂O₇ groups"}, {"frequency_cm-1": 445, "symmetry": "B1", "area_percent_of_strongest": null, "kinetic_energy_and_motion": "O 58%, Si 35%; bends Si₂O₇ groups"}, {"frequency_cm-1": 457, "symmetry": "B2", "area_percent_of_strongest": null, "kinetic_energy_and_motion": "O 95%; bends Si₂O₇ groups"}, {"frequency_cm-1": 461, "symmetry": "A1", "area_percent_of_strongest": null, "kinetic_energy_and_motion": "O 98%; bends Si₂O₇ groups"}, {"frequency_cm-1": 471, "symmetry": "E", "area_percent_of_strongest": null, "kinetic_energy_and_motion": "O 60%, Si 36%; bends Si₂O₇ groups"}, {"frequency_cm-1": 526, "symmetry": "E", "area_percent_of_strongest": null, "kinetic_energy_and_motion": "O 75%, Si 20%; bends Si₂O₇ groups"}, {"frequency_cm-1": 562, "symmetry": "E", "area_percent_of_strongest": null, "kinetic_energy_and_motion": "O 78%, Si 16%; bends Si₂O₇ groups"}, {"frequency_cm-1": 582, "symmetry": "B2", "area_percent_of_strongest": null, "kinetic_energy_and_motion": "O 79%, Si 18%; bends Si₂O₇ groups"}, {"frequency_cm-1": 585, "symmetry": "A1", "area_percent_of_strongest": null, "kinetic_energy_and_motion": "O 73%, Si 27%; bends Si₂O₇ groups"}, {"frequency_cm-1": 646, "symmetry": "A1", "area_percent_of_strongest": null, "kinetic_energy_and_motion": "Si 53%, O 47%; stretches Si–O symmetrically"}, {"frequency_cm-1": 660, "symmetry": "B2", "area_percent_of_strongest": null, "kinetic_energy_and_motion": "Si 53%, O 47%; stretches Si–O symmetrically"}, {"frequency_cm-1": 831, "symmetry": "E", "area_percent_of_strongest": null, "kinetic_energy_and_motion": "O 87%; stretches Si–O"}, {"frequency_cm-1": 897, "symmetry": "B2", "area_percent_of_strongest": null, "kinetic_energy_and_motion": "O 76%, Si 23%; stretches Si–O symmetrically"}, {"frequency_cm-1": 898, "symmetry": "B1", "area_percent_of_strongest": null, "kinetic_energy_and_motion": "O 58%, Si 42%; stretches Si–O antisymmetrically"}, {"frequency_cm-1": 899, "symmetry": "A1", "area_percent_of_strongest": null, "kinetic_energy_and_motion": "O 79%, Si 21%; stretches Si–O symmetrically"}, {"frequency_cm-1": 904, "symmetry": "E", "area_percent_of_strongest": null, "kinetic_energy_and_motion": "O 56%, Si 44%; stretches Si–O antisymmetrically"}, {"frequency_cm-1": 971, "symmetry": "E", "area_percent_of_strongest": null, "kinetic_energy_and_motion": "O 65%, Si 35%; stretches Si–O antisymmetrically"}, {"frequency_cm-1": 995, "symmetry": "B2", "area_percent_of_strongest": null, "kinetic_energy_and_motion": "O 52%, Si 48%; stretches Si–O antisymmetrically"}, {"frequency_cm-1": 996, "symmetry": "A1", "area_percent_of_strongest": null, "kinetic_energy_and_motion": "O 54%, Si 46%; stretches Si–O antisymmetrically"}, {"frequency_cm-1": 1013, "symmetry": "E", "area_percent_of_strongest": null, "kinetic_energy_and_motion": "O 76%, Si 24%; stretches Si–O antisymmetrically"}], "optical_modes_by_where_symmetry_allows_them": {"Raman": "10A1 + 7B1", "Raman and infrared": "10B2 + 18E", "neither Raman nor infrared": "6A2"}, "mean_electronic_permittivity_in_PBEsol": null}, "ground_state": {"method": "r²SCAN+U", "program": "dft", "energy_above_hull_meV_per_atom": 0, "magnetic_order": "antiferromagnetic"}, "notes_on_the_results": {"notes": ["By the unsettled areas, the line of largest area, at 899 cm⁻¹ and of symmetry A1, has an efficiency of 47.6 × 10⁻⁹ per cm and steradian, and 35% of the area of all the transverse lines. Together, they have 136 × 10⁻⁹ per cm and steradian.", "In the vibration at 899 cm⁻¹, with the largest move of an atom taken as 0.1 Å, the first-order changes of length include −0.07 to +0.11 Å for Si–O (1.60 to 1.66 Å long, and changing most at 1.63), −0.07 Å for Mn–O (2.03 Å long) and −0.05 to +0.01 Å for Sr–O (2.56 to 2.80 Å long, and changing most at 2.59).", "For the three strongest lines by the unsettled areas, the sites with at least 15% of the kinetic energy are: O3 (58%), Si (21%) and O2 (20%) in the A1 line at 899 cm⁻¹; Si (53%), O1 (19%) and O3 (16%) in the A1 line at 646 cm⁻¹; Sr (83%) in the B1 line at 72 cm⁻¹. An element's sites are numbered in the structure's order.", "With a least direct gap of only 2.06 eV in PBEsol, the Raman strengths are rough, and in our test a gap of 1.2 eV gave ZnO the wrong strongest line. They grow fast as a gap narrows, so any error in the gap shows in them, and a laser of 2.33 eV that is near the real gap, or above it, gives other strengths, by resonance.", "Polar modes are given at their transverse frequencies, with only the Raman area that is scattered within about 15 cm⁻¹ of those. Their longitudinal and oblique waves scatter at other frequencies, up to 1058 cm⁻¹, and are left out of the lines, the total and the shares.", "A separate calculation of its harmonic spectrum, by frozen waves, found no imaginary mode at its own wavevectors."]}, "run_times": {"this_property": ["r²SCAN+U finite-difference Γ-point phonons with their ground state (24 atoms, 24 k-points, spin-polarised): 45 min on 4 vCPUs (AMD EPYC 9R45).", "PBEsol single point (24 atoms, 24 k-points, spin-polarised): 18 s on 4 vCPUs (Intel Xeon).", "PBEsol single point (24 atoms, 175 k-points, spin-polarised): 16 s on 16 vCPUs (AMD EPYC).", "PBEsol DFPT Raman tensors and χ⁽²⁾ with their ground state (24 atoms, 45 k-points, 96-point k-mesh for the field's response in a reduced basis, spin-polarised): 13 min on 16 vCPUs (AMD EPYC).", "PBEsol DFPT permittivity and Born charges with their ground state (24 atoms, 24 k-points, further k-points of its own for the field's response, spin-polarised): 39 s on 16 vCPUs (AMD EPYC).", "PBEsol single point with band energies, 2 runs (24 atoms, 175 k-points, spin-polarised): 19 s (bands at 6 k-points) and 33 s (bands at 43 k-points) on 16 vCPUs (AMD EPYC).", "Together these used 6.9 vCPU-hours."]}}